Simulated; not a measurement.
{"formula": "Y4AgGa3", "space_group": "P4/mmm", "property": "optical response and colour of a metal", "method": {"name": "r²SCAN", "program": "dft", "known_error": "In our tests on 21 metals, its reflectance near 633 nm missed the measured one by 4 percentage points in the median, but by 19 to 28 in copper, TiN and AuAl₂, and in an earlier test by 38 in VN."}, "notes": ["The spectrum is that of independent particles, without local fields or spin–orbit coupling. The free electrons' damping isn't calculated, but taken as 0.1 eV. The transitions between bands are smeared by 0.1 eV, and their lifetimes, which would smooth peaks and dips, are left out.", "A reflectance is a flat surface's at normal incidence, and the colour is that of its mirror reflection in daylight. They and ε are means over polarisations. The film is free-standing and has that mean ε, and the sunlight is AM1.5G. The sphere is far smaller than the wavelength, and a value for a range is a mean over photon energy.", "The lowest plasmon is taken as the first energy at which ε₁ rises through zero with an ε₂ under 2, or under 5 if that zero is sharp. The strongest peak of energy loss can lie far higher. Over 8 eV ε₁ often grazes zero, so the plasmon can be many eV wide, and another zero could have counted. Its energy hasn't been tested against measurement."], "values": {"unscreened_plasma_energy_of_free_electrons_eV": 3.15, "least_unscreened_plasma_energy_over_polarisations_eV": 3.01, "polarisation_of_plasmon_and_onset": "along c", "lowest_plasmon_eV": 13.05, "interband_onset_eV": null, "reflectance_percent": {"450 nm": 54, "550 nm": 55, "633 nm": 60, "650 nm": 60}, "permittivity_at_633_nm": {"ε1": -4.0, "ε2": 24}, "interband_ε2": {"0.5 eV": 26, "0.75 eV": 22, "1 eV": 23, "1.25 eV": 36, "1.5 eV": 34, "2 eV": 22, "3 eV": 14, "5 eV": 5.6}, "plasmonic_quality_−ε1/ε2_at_633_nm": 0.17, "colour_CIELAB": {"L*": 79, "a*": 3, "b*": 1, "C*": 3}, "sunlight_absorbed_by_an_opaque_piece_percent": 43, "daylight_through_a_10_nm_film_percent": 23, "width_of_hyperbolic_range_eV": 0.0, "absorption_of_a_small_sphere_in_water_um2_per_um3": {"400 to 700 nm": 15, "700 to 1350 nm": 3.8}, "mean_interband_ε2_from_800_to_2500_nm": 28}, "structure": {"cell": {"a": 5.047, "c": 7.248}, "sites": [["Y", "4i", 0, 0.5, 0.2524], ["Ag", "1a", 0, 0, 0], ["Ga", "1b", 0, 0, 0.5], ["Ga", "1c", 0.5, 0.5, 0], ["Ga", "1d", 0.5, 0.5, 0.5]], "relaxed_in": "r²SCAN", "starting_structure": "a calculated one from the Alexandria database"}, "ground_state": {"method": "r²SCAN", "program": "dft", "energy_above_hull_meV_per_atom": 69, "magnetic_order": "none"}, "notes_on_the_results": {"notes": ["The free electrons' plasma energy is 3.15 eV (3.0 across c and 3.4 along c). The plasmon is given for light polarised along c, where the crystal conducts best. That polarisation's ε₁ first rises through zero at 0.57 eV, but with an ε₂ of 25 that is too damped to count as a plasmon. The lowest zero that is sharp, or has little loss, is the plasmon at 13.05 eV.", "Up to 8 eV, the mean ε₂ of the transitions between bands has a local peak of 39 at 1.4 eV. For light polarised along c, the ε₂ of the transitions between bands is already over 1 at 0.3 eV, the lowest energy that is looked at, so no onset is given. A clear window, in which it stays under 1 just above the plasmon, is looked for only where the plasmon lies under 5 eV.", "At 633 nm, depending on the polarisation, it reflects 61% across c and 58% along c, a contrast of 2 points by the unrounded values.", "The absorption of a small sphere of it in water has no strong, clear peak between 0.5 and 5 eV, but rises to 82 μm² per μm³ by 5 eV. The sphere's plasmon needs ε₁ near −3.5 and a small ε₂.", "From 1.69 eV to 1.84 eV, ε₁ is negative for one polarisation and positive for another, and that is the widest of several such stretches. But to count as hyperbolic it has to be larger in size than ε₂ in both, and no such range is 0.05 eV wide. Within that stretch it comes nearest at 1.78 eV, where ε is −2.0 + 29i across c and 2.0 + 28i along c."]}, "run_times": {"this_property": ["r²SCAN single point with independent-particle optics (8 atoms, 360 k-points, 180-point k-mesh for the optics, 125 bands, k·p interpolation between the k-points): 69 s on 4 vCPUs (AMD EPYC)."]}}